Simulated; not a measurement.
{"formula": "Hf4RuIr3", "space_group": "I4/mmm", "property": "optical response and colour of a metal", "method": {"name": "r²SCAN", "program": "dft", "known_error": "In our tests on 21 metals, its reflectance near 633 nm missed the measured one by 4 percentage points in the median, but by 19 to 28 in copper, TiN and AuAl₂, and in an earlier test by 38 in VN."}, "notes": ["The spectrum is that of independent particles, without local fields or spin–orbit coupling. The free electrons' damping isn't calculated, but taken as 0.1 eV. The transitions between bands are smeared by 0.1 eV, and their lifetimes, which would smooth peaks and dips, are left out.", "A reflectance is a flat surface's at normal incidence, and the colour is that of its mirror reflection in daylight. They and ε are means over polarisations. The film is free-standing and has that mean ε, and the sunlight is AM1.5G. The sphere is far smaller than the wavelength, and a value for a range is a mean over photon energy.", "The lowest plasmon is taken as the first energy at which ε₁ rises through zero with an ε₂ under 2, or under 5 if that zero is sharp. The strongest peak of energy loss can lie far higher. Over 8 eV ε₁ often grazes zero, so the plasmon can be many eV wide, and another zero could have counted. Its energy hasn't been tested against measurement."], "values": {"unscreened_plasma_energy_of_free_electrons_eV": 4.13, "least_unscreened_plasma_energy_over_polarisations_eV": 3.88, "polarisation_of_plasmon_and_onset": "none, as they are those of the mean ε", "lowest_plasmon_eV": 15.79, "interband_onset_eV": null, "reflectance_percent": {"450 nm": 43, "550 nm": 46, "633 nm": 51, "650 nm": 52}, "permittivity_at_633_nm": {"ε1": 1.1, "ε2": 16}, "interband_ε2": {"0.5 eV": 157, "0.75 eV": 67, "1 eV": 30, "1.25 eV": 19, "1.5 eV": 17, "2 eV": 15, "3 eV": 12, "5 eV": 13}, "colour_CIELAB": {"L*": 73, "a*": 3, "b*": 4, "C*": 5}, "sunlight_absorbed_by_an_opaque_piece_percent": 42, "daylight_through_a_10_nm_film_percent": 30, "width_of_hyperbolic_range_eV": 0.0, "absorption_of_a_small_sphere_in_water_um2_per_um3": {"400 to 700 nm": 15, "700 to 1350 nm": 6.0}, "mean_interband_ε2_from_800_to_2500_nm": 49}, "structure": {"cell": {"a": 4.506, "c": 13.685}, "sites": [["Hf", "8g", 0, 0.5, 0.1243], ["Ru", "2a", 0, 0, 0], ["Ir", "2b", 0, 0, 0.5], ["Ir", "4e", 0, 0, 0.2361]], "relaxed_in": "r²SCAN", "starting_structure": "a calculated one from the Alexandria database"}, "ground_state": {"method": "r²SCAN", "program": "dft", "energy_above_hull_meV_per_atom": 74, "magnetic_order": "none"}, "notes_on_the_results": {"notes": ["The free electrons' plasma energy is 4.13 eV (4.3 across c and 3.9 along c). The mean ε₁ first rises through zero at 0.42 eV, but with an ε₂ of 156 that is too damped to count as a plasmon. The lowest zero that is sharp, or has little loss, is the plasmon at 15.79 eV.", "Up to 8 eV, the mean ε₂ of the transitions between bands has local peaks of 156 at 0.5 eV, 18 at 4.3 eV and 12 at 6.7 eV. It is already over 1 at 0.3 eV, the lowest energy that is looked at, so no onset is given. A clear window, in which it stays under 1 just above the plasmon, is looked for only where the plasmon lies under 5 eV.", "At 633 nm, by axis, ε is 3.7 + 20i across c and −3.9 + 8.8i along c.", "The absorption of a small sphere of it in water has no strong, clear peak between 0.5 and 5 eV, but rises to 41 μm² per μm³ by 5 eV. The sphere's plasmon needs ε₁ near −3.5 and a small ε₂.", "From 1.50 eV to 2.21 eV, ε₁ is negative for one polarisation and positive for another, and that is the widest of several such stretches. But to count as hyperbolic it has to be larger in size than ε₂ in both, and no such range is 0.05 eV wide. Within that stretch it comes nearest at 1.84 eV, where ε is 4.6 + 19i across c and −6.5 + 9.7i along c."]}, "run_times": {"this_property": ["r²SCAN single point with independent-particle optics (8 atoms, 400 k-points, 200-point k-mesh for the optics, 171 bands, k·p interpolation between the k-points): 91 s on 4 vCPUs (Intel Xeon)."]}}